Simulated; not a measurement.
{"formula": "Ta2Si", "space_group": "I4/mcm", "property": "thermal expansion", "method": {"name": "the quasi-harmonic approximation to first order (Grüneisen's relation), by finite displacements in r²SCAN", "program": "The DFT code for the forces and stresses, with our own scripts for the phonons and their sums", "known_error": "In our test of r²SCAN on 24 metals, mostly elements, the mean coefficient near 300 K was typically 10% from the measured one, and nine in ten were within 27%, while along an axis r²SCAN and PBEsol differed by up to 7 × 10⁻⁶/K in seven metals, and by 17 in a layered one."}, "notes": ["The phonons are frozen waves at 3 special wavevectors, in supercells of up to 24 atoms, with the crystal pulled and pushed by up to 0.8%.", "The modes and the stiffness are kept as at 0 K, so above 300 K a real crystal's coefficient usually rises further than these do.", "The full quasi-harmonic approximation, which lets the crystal soften as it swells and here, as a simplification, takes each frequency as a straight line in the strain, is no surer than the first order.", "The listed modes are at the volume of 0 K, and their Grüneisen parameters are for pressure from all sides. A single mode's is less sure than a group's, above all at a low frequency.", "In a metal the axes are much less sure than their mean.", "Left out are defects, melting and other changes of phase, and any anharmonicity beyond the modes' shift with strain.", "A mean coefficient is over the directions, and at one temperature unless a range is named. The bulk moduli are Reuss's bound. Those at 0 and 300 K are the static lattice's at those temperatures' volumes, so they have only the softening that comes from swelling. The modes are grouped by frequency, and their Grüneisen parameters are weighted by heat capacity. Those, the thermal pressures and any compliances are at the volume of 0 K with zero-point motion, and the mean coefficient is the thermal pressure over three times the modulus there.", "Wavevectors q are in the reciprocal axes of the conventional cell.", "The values leave out spin–orbit coupling."], "values": {"mean_linear_expansion_at_300_K_1e-6_per_K": 5.5, "expansion_by_axis_at_300_K_1e-6_per_K": {"a": 5.8, "b": 5.8, "c": 5.1}, "thermal_pressure_by_axis_at_300_K_MPa_per_K": {"a": 3.9, "b": 3.9, "c": 3.6}, "compliances_at_0_K_per_TPa": {"S11 + S12": 2.47, "S13": -1.05, "S33": 3.65}, "mean_linear_expansion_by_temperature_1e-6_per_K": {"100 K": 3.4, "200 K": 4.9, "300 K": 5.5, "400 K": 5.8, "500 K": 5.9, "700 K": 6.1, "1000 K": 6.2, "1300 K": 6.2}, "mean_linear_expansion_from_300_to_1000_K_1e-6_per_K": 6.0, "fully_quasi_harmonic_expansion_at_300_K_1e-6_per_K": 5.7, "mean_gruneisen_parameter_at_300_K": 1.6, "mean_frequency_by_third_of_the_modes_cm-1": {"lowest": 107, "middle": 153, "highest": 398}, "gruneisen_parameter_by_third_of_the_modes": {"lowest": 1.6, "middle": 1.8, "highest": 1.5}, "part_of_mean_expansion_by_third_of_the_modes_1e-6_per_K": {"lowest": 1.9, "middle": 2.2, "highest": 1.4}, "thermal_pressure_at_300_K_MPa_per_K": 3.8, "zero_point_swelling_percent_of_volume": 0.28, "volume_at_300_K_Å3_per_atom": 16.11, "density_at_300_K_g_per_cm3": 13.4, "static_bulk_modulus_GPa": 228, "bulk_modulus_at_0_K_GPa": 226, "bulk_modulus_at_300_K_GPa": 224, "heat_capacity_at_constant_pressure_at_300_K_J_per_K_mol_atoms": 22.8, "specific_heat_at_300_K_J_per_g_K": 0.176, "electrons_part_of_heat_capacity_J_per_K_mol_atoms": 0.4, "calculated_wavevectors": [{"at": "q = (1/4, 1/4, 0)", "percent_of_zone": 25.0, "modes_as_cm-1_and_gruneisen_parameter": [[46, 1.1], [61, 1.3], [94, 1.6], [104, 1.9], [122, 1.7], [128, 1.6], [129, 1.7], [141, 1.8], [147, 1.6], [158, 1.9], [165, 1.5], [168, 1.9], [312, 1.45], [405, 1.37], [407, 1.4], [414, 1.44], [418, 1.49], [436, 1.76]]}, {"at": "q = (1/4, 1/4, 1/2)", "percent_of_zone": 50.0, "modes_as_cm-1_and_gruneisen_parameter": [[93, 1.3], [95, 1.5], [109, 1.8], [114, 1.6], [125, 1.6], [126, 1.7], [137, 1.5], [145, 1.7], [152, 1.9], [158, 1.8], [163, 2.2], [167, 1.5], [383, 1.64], [386, 1.6], [404, 1.43], [405, 1.44], [406, 1.42], [408, 1.43]]}, {"at": "q = (3/4, 1/4, 0)", "percent_of_zone": 25.0, "modes_as_cm-1_and_gruneisen_parameter": [[95, 1.7], [100, 1.4], [107, 1.4], [116, 1.6], [130, 1.5], [134, 1.9], [142, 1.9], [151, 1.9], [156, 1.9], [157, 2.0], [158, 1.8], [159, 1.7], [309, 1.42], [398, 1.36], [402, 1.39], [407, 1.42], [410, 1.47], [440, 1.74]]}]}, "measured": ["Measured: density 13.5 g/cm³ (C16, calculated from lattice constants).", "Measured: density 13.54 g/cm³ (X-ray)."], "structure": {"cell": {"a": 6.169, "c": 5.048}, "sites": [["Ta", "8h", 0.1636, 0.6636, 0], ["Si", "4a", 0, 0, 0.25]], "relaxed_in": "r²SCAN", "starting_structure": "a calculated one from the Materials Project"}, "ground_state": {"method": "r²SCAN", "program": "dft", "energy_above_hull_meV_per_atom": 0, "magnetic_order": "none"}, "notes_on_the_results": {"notes": ["As a check, a set that samples the zone more coarsely (2 special wavevectors, in supercells of up to 12 atoms) gives a mean coefficient of 5.5 × 10⁻⁶/K and a mean Grüneisen parameter of 1.61. Along an axis the two sets' coefficients differ by up to 0.1 × 10⁻⁶/K. Both sets were chosen by the learned potentials PET-OMAD and PET-MAD, which give 8.0 and 7.1 × 10⁻⁶/K for the mean coefficient, on structures that the potentials relaxed and DFT didn't.", "In the coarser set of wavevectors, the Grüneisen parameters of the groups of modes differ by up to 0.05, and their mean frequencies by up to 1%.", "No mode at these wavevectors has a negative Grüneisen parameter.", "In DFT the crystal has no imaginary mode at the wavevectors that were calculated for these numbers, near the volume that zero-point motion gives it. The electrons are smeared by 0.25 eV, which can hide an instability that comes from states near the Fermi level. The crystal is stable throughout the zone in the learned potentials PET-OMAD, PET-MAD and PET-OMat, on structures that the potentials relaxed and DFT didn't.", "A separate calculation of its harmonic spectrum, by frozen waves, found no imaginary mode at its own wavevectors.", "The remaining notes are on the crystal's structure and ground state.", "Spin–orbit coupling takes the ground state's density of states at the Fermi level from 0.47 to 0.37 per eV per atom."]}, "run_times": {"this_property": ["The learned potential PET-OMAD, relaxation, and quasi-harmonic phonons in supercells (6-atom unit cell): 65 s on 4 vCPUs (AMD EPYC).", "The learned potential PET-MAD, relaxation, and quasi-harmonic phonons in supercells (6-atom unit cell): 1.8 min on 4 vCPUs (AMD EPYC).", "The learned potential PET-OMat, relaxation, and quasi-harmonic phonons in supercells (6-atom unit cell): 63 s on 4 vCPUs (AMD EPYC).", "r²SCAN single point, 12 runs (6 atoms, 10×10×10 k-mesh): 12 to 21 s each on 4 vCPUs (AMD EPYC), summing to 3.1 min.", "r²SCAN single point, 76 runs: from 11 s (12 atoms, 168 k-points) to 46 s (24 atoms, 96 k-points, 529 eV cutoff) on 16 vCPUs (AMD EPYC), summing to 30 min.", "Together these used 8.5 vCPU-hours."]}}